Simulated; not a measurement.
{"formula": "Tl2Pb7", "space_group": "P-31m", "property": "electric field gradients and quadrupole couplings", "method": {"name": "r²SCAN", "program": "dft", "known_error": "In our tests on 74 crystals, 83 quadrupole couplings of various elements lay typically 10% from the measured ones, and within 25% four times in five, though small ones can be far off."}, "notes": ["The gradients are for atoms at rest. Vzz is the tensor's principal value of largest size. A site's number counts its element's sites in the structure's order.", "Spin–orbit coupling is left out, which can move the gradients at and beside Tl and Pb. In our tests it moved some heavy elements' by next to nothing, and Bi's in Bi₂Se₃ by over half.", "We haven't compared a gradient at Pb1 and Pb2 with measurement, so the known error doesn't cover it."], "caution": "Some of these results are doubtful; see the notes after them.", "structure": {"cell": {"a": 6.111, "c": 8.615}, "sites": [["Tl", "2c", "1/3", "2/3", 0], ["Pb", "1a", 0, 0, 0], ["Pb", "6k", 0.3299, 0, 0.335]], "relaxed_in": "r²SCAN", "starting_structure": "a calculated one from the Alexandria database"}, "values": {"sites": {"Tl": {"Vzz_1e21_V_per_m2": null}, "Pb1": {"Vzz_1e21_V_per_m2": 2.79, "asymmetry": 0.0, "Vzz_axis": "along c"}, "Pb2": {"Vzz_1e21_V_per_m2": -2.07, "asymmetry": 0.86, "Vzz_axis": "at 31° to its shortest bond (to Pb)"}}}, "ground_state": {"method": "r²SCAN", "program": "dft", "energy_above_hull_meV_per_atom": 5, "magnetic_order": "none"}, "notes_on_the_results": {"notes": ["In 10²¹ V/m², Vzz comes out as −0.18 (asymmetry 0.00) at Tl. That isn't given as a value, since it changes much with the k-points.", "At Pb1, a coarser mesh of k-points changes the gradient by 24%.", "At Pb2, a coarser mesh of k-points changes the gradient by 17%.", "By Löwdin's projections, Pb1's p orbital along the axis of Vzz holds 0.70 electrons, and the two across it 0.71 each on average; Pb2's p orbital along the axis of Vzz holds 0.71 electrons, and the two across it 0.71 each on average. These counts move charge from anions to cations, so they compare only between sites with like neighbours, and to about 0.03 electron. In our tests an imbalance of under 0.2 electron followed the gradient poorly.", "Where the asymmetry is near 1, Vzz's sign and axis say little."]}, "run_times": {"this_property": ["r²SCAN single point with electric field gradients, 2 runs (9 atoms): 12 s (648 k-points) and 14 s (1,536 k-points) on 16 vCPUs (Intel Xeon).", "r²SCAN single point (9 atoms, 384 k-points): 26 s on 4 vCPUs (Intel Xeon).", "Together these used 8.7 vCPU-minutes."]}}